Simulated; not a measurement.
{"property": "core-level binding energies and their shifts (XPS)", "surface": "α-cristobalite SiO₂(101) with 4.9 single silanols per nm²", "species": "What this step leaves on the surface.", "step": "Oxidant's insertion, on α-cristobalite SiO₂(101) with 4.9 single silanols per nm²: first AlMe₂(OiPr) monomer binds at O–H and loses Me as CH₄; and in this step O₃ enters the grafted atom's bond to Me", "equation": "O–AlMe(OiPr)* + O₃ → O–Al(OiPr)(OOOMe)*", "notation": "A star marks what is bound to the surface. The atoms before a grafted atom count the surface's hydrogens that its ligands have taken, and it may be bonded to more. Me is methyl and OiPr is isopropoxo.", "molecules": ["AlMe₂(OiPr), isopropoxodimethylaluminium (DMAI)", "O₃, ozone"], "structure_from": "r²SCAN+rVV10 in our DFT code relaxed it, after a search with a learned potential. In that functional the step's energy is -3.50 eV, where a negative one is downhill. That doesn't show that the step occurs, and the product may have lower forms.", "series": ["Core levels after a step on several surfaces: first AlMe₂(OiPr) monomer binds at X–H and loses Me as CH₄; and in this step O₃ enters the grafted atom's bond to Me, changing the surface", "Core levels after a step on α-cristobalite SiO₂(101) with 4.9 single silanols per nm²: first a precursor of Al binds at O–H and loses Me as CH₄; and in this step O₃ enters the grafted atom's bond to Me, changing the rest of the precursor"], "slab": "The slab was cut from the bulk crystal, with two sheets of tetrahedra. Its lowest layers are held at the bulk's places, and their cut bonds are capped with H. Its top was annealed with the learned potential PET-MAD-S 1.6, and r²SCAN+rVV10 then chose among several forms. Here its cell has 68 O, 32 Si, 25 H, Al and 4 C in all, on 1.63 nm², which makes 0.61 of the added species per nm².", "definition": "A binding energy is the energy that takes one electron out of that atom's core shell, with the other electrons relaxed and the nuclei held, as in the main line of an X-ray photoelectron spectrum (XPS). It counts from the clean face's vacuum level, with the substrate's own lines held where they are on the clean face, as spectra are aligned in practice. A measured spectrum counts from the sample's Fermi level, and so lies several eV lower, so it's the distances between the lines here, the substrate's included, that compare with one. A shift is this line less the other, so that a positive one is a higher binding energy. Its initial-state part is the change in the depth of the shell's Kohn–Sham level without a hole, and its final-state part is the rest, which is negative where the hole is better screened. Satellites, multiplets and vibrations are left out.", "method": "Plane-wave PAW DFT in VASP 6.6.1, in r²SCAN, HSE06 and PBEsol, all on that one structure, with a cutoff of 450 eV, real-space projectors, Gaussian smearing of 0.05 eV, the Γ point, and the Coulomb kernel cut off across the vacuum. The PAW files are O, Si_GW, H, Al_GW and C. Each energy is the difference of two self-consistent total energies, with and without the hole (ΔSCF). The hole is spherical and has no spin, and the rest of the core is frozen. The runs have no spin. The electron leaves the slab. Our own classical correction turns the thin slab, with a hole in every cell, into a thick solid with one hole. It treats the hole as a charge in a layered dielectric (after Komsa and Pasquarello, Phys. Rev. Lett. 110, 095505, 2013), whose permittivity is the slab's own answer to a field in r²SCAN. With a hole the bands' fillings are held, with few or no empty bands, so VASP's warnings of too few bands and of their order are expected. The energy is minimised until a step gains under 3 meV, or for at most 16 steps (twice, if those still gain over 30), in PBEsol from the ground state's orbitals, and then in each other functional from the last one's. That aims at the state which grows out of the ground state, though where the hole pulls an empty level down, electrons can drift into it. Charges are Bader's, from critic2, and count the hole's own. They're only a rough guide to a shift, since a hole makes its atom's basin swell, and the border between two atoms of one element moves easily. So a species' gain of Bader electrons overstates what the hole draws from the slab, most of all where its atom is bonded to the surface. A bond here is a distance within about 0.4 Å of the sum of two covalent radii. For H that is 0.3 Å, so a line's fragment may be named without an H that bridges to the surface.", "scale": "The calculation gives only differences, so each functional is made to match one measured line of each element, which no shift depends on: Al 2p3/2 at 72.7 eV from the Fermi level in aluminium (as given by Preobrajenski et al., 2021), with HSE06 made to match r²SCAN on AlCl3 gas instead; O 1s at 539.9 eV in H2O gas (as given by Ozaki et al., 2016); C 1s at 290.84 eV in CH4 gas (as given by Wang and Chong, 2025); Si 2p3/2 at 107.1 eV in SiH4 gas (our estimate from the 107.3 eV that Ozaki et al., 2016 give for Si 2p, which we take for the doublet's centre). ", "known_errors": "Our lab check was on OH, water and small molecules on oxides, half of them on TiO₂. r²SCAN missed 14 measured shifts between two lines of one element in one sample by 0.30 eV on average, or 11% of their mean size (HSE06 by 0.31 eV and PBEsol by 0.29 eV), and by 1.1 at most, and had the right sign in 14 of the 14 of 0.2 eV or more. It missed 4 distances between lines of unlike elements by 0.34 eV on average, or 0.16% (HSE06 by 0.26 eV and PBEsol by 0.53 eV), and by 0.5 at most. That met our own marks. It had no case like this one, with such a species on this sort of substrate, so these values' errors may be larger. The scale of Al is set in a metallic crystal, and carries over to other materials less well. On such scales r²SCAN's binding energies of gases were off from measurements by -0.1 to +0.1 eV for Sn, -1.2 to -0.3 eV for Ti, -1.1 to -0.3 eV for Cr, +0.3 to +0.4 eV for Fe and +0.2 to +0.9 eV for Co (at most 0.3%), and no other element was tested. A distance between such a line and another element's has that error too, and shifts between like compounds should be surer. On the molecules by which we chose the PAW files, r²SCAN's shifts differed on average from those of all-electron PySCF, whose whole core relaxes, by 0.15 eV for Al (6%; 6 molecules; 0.09 eV in the final-state part alone), 0.03 eV for O (2%; 8 molecules; 0.05 eV in the final-state part alone), 0.05 eV for C (1%; 10 molecules; 0.03 eV in the final-state part alone) and 0.18 eV for Si (7%; 6 molecules; 0.11 eV in the final-state part alone). In tests on a few insulators and semiconductors, a line moved by 0.03 eV on average and 0.16 at most with the holes twice as far apart, at the same coverage (21 holes, in PBEsol); by 0.03 eV on average and 0.10 at most with a thicker slab (9 holes, in PBEsol); by 0.01 eV on average and 0.08 at most with a finer k-mesh (15 holes, in PBEsol); by 0.03 eV on average and 0.13 at most with a cutoff of 600 eV and exact projectors (9 holes, in r²SCAN). Between our thin slabs of one compound, the distance of the substrate's own lines from each other varies by up to about 0.4 eV (0.7 in SrTiO₃). No shift of a surface species from a free molecule was checked against measurements, and such a one also has the error of the face's vacuum level. The lines are for this coverage, and include the field of the species in the other cells. In three PBEsol tests outside metals, a quarter of the coverage moved a line by 0.14 to 0.37 eV, or 14 to 27% of the species' change to the vacuum level. A line also depends on its structure: bonds 0.02 Å shorter moved one molecule's Hf 4f by 0.22 eV.", "substrate": {"about": "Its own lines are of a hole on one atom near the clean slab's middle, which is only 4 Å under its outermost atoms, moved by their initial-state shifts to the mean of that element's atoms there.", "binding_energy_eV": {"Si 2p3/2": {"r²SCAN": 108.64, "HSE06": 108.69, "PBEsol": 108.4}, "O 1s": {"r²SCAN": 537.97, "HSE06": 537.95, "PBEsol": 537.94}}, "electronic_permittivity_in_the_slab's_middle_in_r²SCAN": 2.2, "change_of_the_vacuum_level_from_the_clean_face's_in_r²SCAN_eV": -0.39}, "lines": [{"line": "Al 2p3/2", "atom": "Al1", "which_is": "Al in C4H10AlO4, bonded to 2 O, and to 2 O of the surface", "atoms_like_it_with_itself": 1, "bond_lengths_ang": {"O": [1.72, 1.79], "surface O": [1.71, 1.88]}, "height_over_the_clean_face's_outermost_heavy_atom_ang": 0.8, "binding_energy_eV": {"r²SCAN": 80.28, "HSE06": 80.28, "PBEsol": 80.08}, "shifts": [{"from": "free AlMe2(OiPr)'s Al bonded to O and 2 C", "eV": {"r²SCAN": 0.84, "HSE06": 0.85, "PBEsol": 0.71}, "initial-state_part_in_r²SCAN_eV": 1.37, "final-state_part_in_r²SCAN_eV": -0.53}], "in_r²SCAN": {"bader_charge_without_and_with_the_hole_e": [2.48, 2.96], "species'_gain_of_bader_electrons_with_the_hole": 0.25, "correction_for_the_hole's_images_already_included_eV": 2.17}}, {"line": "O 1s", "atom": "O2", "which_is": "O in C4H10AlO4, bonded to C and Al", "atoms_like_it_with_itself": 1, "bond_lengths_ang": {"C": [1.44], "Al": [1.72]}, "hydrogen_bonds": ["accepted from O, 1.58 Å from the H"], "height_over_the_clean_face's_outermost_heavy_atom_ang": 1.3, "binding_energy_eV": {"r²SCAN": 537.09, "HSE06": 537.06, "PBEsol": 537.21}, "shifts": [{"from": "the substrate's own line", "eV": {"r²SCAN": -0.88, "HSE06": -0.89, "PBEsol": -0.73}, "initial-state_part_in_r²SCAN_eV": -0.69, "final-state_part_in_r²SCAN_eV": -0.19}, {"from": "free AlMe2(OiPr)'s O bonded to C and Al", "eV": {"r²SCAN": 0.29, "HSE06": 0.31, "PBEsol": 0.29}, "initial-state_part_in_r²SCAN_eV": 0.89, "final-state_part_in_r²SCAN_eV": -0.6}], "in_r²SCAN": {"bader_charge_without_and_with_the_hole_e": [-1.36, -0.77], "species'_gain_of_bader_electrons_with_the_hole": 0.12, "correction_for_the_hole's_images_already_included_eV": 2.23}}, {"line": "C 1s", "atom": "C3", "which_is": "C in C4H10AlO4, bonded to H, O and 2 C", "atoms_like_it_with_itself": 1, "bond_lengths_ang": {"H": [1.1], "O": [1.44], "C": [1.52, 1.52]}, "height_over_the_clean_face's_outermost_heavy_atom_ang": 2.2, "binding_energy_eV": {"r²SCAN": 291.95, "HSE06": 292.0, "PBEsol": 291.97}, "shifts": [{"from": "free AlMe2(OiPr)'s C bonded to H, O and 2 C", "eV": {"r²SCAN": 0.05, "HSE06": 0.06, "PBEsol": 0.03}, "initial-state_part_in_r²SCAN_eV": 0.65, "final-state_part_in_r²SCAN_eV": -0.6}], "in_r²SCAN": {"bader_charge_without_and_with_the_hole_e": [0.58, -0.55], "species'_gain_of_bader_electrons_with_the_hole": 0.08, "correction_for_the_hole's_images_already_included_eV": 2.28}}, {"line": "O 1s", "atom": "O4", "which_is": "O in C4H10AlO4, bonded to C and O", "atoms_like_it_with_itself": 1, "bond_lengths_ang": {"C": [1.42], "O": [1.5]}, "hydrogen_bonds": ["accepted from O, 1.56 Å from the H"], "height_over_the_clean_face's_outermost_heavy_atom_ang": 1.6, "doubt": "Its energy was slow to settle, probably as electrons drifted into a level that the hole pulls down. So every functional's value may include some or all of that transfer, and a measured line may be split, or lie higher. ", "binding_energy_eV": {"r²SCAN": 539.64, "HSE06": 539.76, "PBEsol": 539.7}, "shifts": [{"from": "the substrate's own line", "eV": {"r²SCAN": 1.67, "HSE06": 1.81, "PBEsol": 1.76}, "initial-state_part_in_r²SCAN_eV": 2.34, "final-state_part_in_r²SCAN_eV": -0.67}, {"from": "free O3's O bonded to O", "eV": {"r²SCAN": -2.11, "HSE06": -1.99, "PBEsol": -2.07}, "initial-state_part_in_r²SCAN_eV": -0.24, "final-state_part_in_r²SCAN_eV": -1.87}], "in_r²SCAN": {"bader_charge_without_and_with_the_hole_e": [-0.66, -0.41], "species'_gain_of_bader_electrons_with_the_hole": 0.12, "correction_for_the_hole's_images_already_included_eV": 2.26}}, {"line": "O 1s", "atom": "O5", "which_is": "O in C4H10AlO4, bonded to 2 O", "atoms_like_it_with_itself": 1, "bond_lengths_ang": {"O": [1.41, 1.5]}, "height_over_the_clean_face's_outermost_heavy_atom_ang": 1.8, "doubt": "Its energy was slow to settle, probably as electrons drifted into a level that the hole pulls down. So every functional's value may include some or all of that transfer, and a measured line may be split, or lie higher. ", "binding_energy_eV": {"r²SCAN": 540.66, "HSE06": 540.88, "PBEsol": 540.72}, "shifts": [{"from": "the substrate's own line", "eV": {"r²SCAN": 2.69, "HSE06": 2.93, "PBEsol": 2.78}, "initial-state_part_in_r²SCAN_eV": 3.13, "final-state_part_in_r²SCAN_eV": -0.44}, {"from": "free O3's O bonded to 2 O", "eV": {"r²SCAN": -6.63, "HSE06": -6.65, "PBEsol": -6.53}, "initial-state_part_in_r²SCAN_eV": -4.46, "final-state_part_in_r²SCAN_eV": -2.17}], "in_r²SCAN": {"bader_charge_without_and_with_the_hole_e": [-0.06, 0.02], "species'_gain_of_bader_electrons_with_the_hole": 0.1, "correction_for_the_hole's_images_already_included_eV": 2.26}}, {"line": "O 1s", "atom": "O6", "which_is": "O in C4H10AlO4, bonded to O and Al", "atoms_like_it_with_itself": 1, "bond_lengths_ang": {"O": [1.41], "Al": [1.79]}, "height_over_the_clean_face's_outermost_heavy_atom_ang": 2.3, "doubt": "Its energy was slow to settle, probably as electrons drifted into a level that the hole pulls down. So every functional's value may include some or all of that transfer, and a measured line may be split, or lie higher. ", "binding_energy_eV": {"r²SCAN": 538.46, "HSE06": 538.55, "PBEsol": 538.52}, "shifts": [{"from": "the substrate's own line", "eV": {"r²SCAN": 0.49, "HSE06": 0.6, "PBEsol": 0.58}, "initial-state_part_in_r²SCAN_eV": 0.75, "final-state_part_in_r²SCAN_eV": -0.26}, {"from": "free O3's O bonded to O", "eV": {"r²SCAN": -3.28, "HSE06": -3.21, "PBEsol": -3.25}, "initial-state_part_in_r²SCAN_eV": -1.83, "final-state_part_in_r²SCAN_eV": -1.45}], "in_r²SCAN": {"bader_charge_without_and_with_the_hole_e": [-0.71, -0.36], "species'_gain_of_bader_electrons_with_the_hole": 0.11, "correction_for_the_hole's_images_already_included_eV": 2.26}}, {"line": "C 1s", "atom": "C7", "which_is": "C in C4H10AlO4, bonded to 3 H and O", "atoms_like_it_with_itself": 1, "bond_lengths_ang": {"H": [1.09, 1.09, 1.09], "O": [1.42]}, "height_over_the_clean_face's_outermost_heavy_atom_ang": 2.9, "binding_energy_eV": {"r²SCAN": 292.63, "HSE06": 292.7, "PBEsol": 292.56}, "shifts": [{"from": "free AlMe2(OiPr)'s C bonded to 3 H and Al", "eV": {"r²SCAN": 3.05, "HSE06": 3.08, "PBEsol": 2.88}, "initial-state_part_in_r²SCAN_eV": 3.21, "final-state_part_in_r²SCAN_eV": -0.16}], "in_r²SCAN": {"bader_charge_without_and_with_the_hole_e": [0.46, -0.6], "species'_gain_of_bader_electrons_with_the_hole": 0.07, "correction_for_the_hole's_images_already_included_eV": 2.34}}, {"line": "C 1s", "atom": "C8", "which_is": "C in C4H10AlO4, bonded to 3 H and C", "atoms_like_it_with_itself": 2, "bond_lengths_ang": {"H": [1.09, 1.09, 1.09], "C": [1.52]}, "height_over_the_clean_face's_outermost_heavy_atom_ang": 1.5, "binding_energy_eV": {"r²SCAN": 290.04, "HSE06": 290.06, "PBEsol": 290.03}, "shifts": [{"from": "free AlMe2(OiPr)'s C bonded to 3 H and C", "eV": {"r²SCAN": -0.25, "HSE06": -0.24, "PBEsol": -0.3}, "initial-state_part_in_r²SCAN_eV": 0.44, "final-state_part_in_r²SCAN_eV": -0.69}], "in_r²SCAN": {"bader_charge_without_and_with_the_hole_e": [0.07, -1.1], "species'_gain_of_bader_electrons_with_the_hole": 0.06, "range_of_the_like_atoms'_initial-state_shifts_from_this_one_eV": [0.0, 0.06], "correction_for_the_hole's_images_already_included_eV": 2.24}}, {"line": "O 1s", "atom": "O9", "which_is": "surface O bonded to H and Si, and to Al of the species", "atoms_like_it_with_itself": 1, "bond_lengths_ang": {"H": [1.01], "Si": [1.67], "species Al": [1.88]}, "hydrogen_bonds": ["donated to O, 1.56 Å from the H"], "height_over_the_clean_face's_outermost_heavy_atom_ang": 0.0, "binding_energy_eV": {"r²SCAN": 539.63, "HSE06": 539.64, "PBEsol": 539.53}, "shifts": [{"from": "the substrate's own line", "eV": {"r²SCAN": 1.66, "HSE06": 1.68, "PBEsol": 1.59}, "initial-state_part_in_r²SCAN_eV": 1.49, "final-state_part_in_r²SCAN_eV": 0.17}], "in_r²SCAN": {"bader_charge_without_and_with_the_hole_e": [-1.56, -0.91], "correction_for_the_hole's_images_already_included_eV": 2.11}}, {"line": "O 1s", "atom": "O10", "which_is": "surface O bonded to Si, and to Al of the species", "atoms_like_it_with_itself": 1, "bond_lengths_ang": {"Si": [1.6], "species Al": [1.71]}, "height_over_the_clean_face's_outermost_heavy_atom_ang": -0.3, "binding_energy_eV": {"r²SCAN": 537.15, "HSE06": 537.11, "PBEsol": 537.16}, "shifts": [{"from": "the substrate's own line", "eV": {"r²SCAN": -0.83, "HSE06": -0.84, "PBEsol": -0.79}, "initial-state_part_in_r²SCAN_eV": -0.77, "final-state_part_in_r²SCAN_eV": -0.06}], "in_r²SCAN": {"bader_charge_without_and_with_the_hole_e": [-1.62, -0.88], "correction_for_the_hole's_images_already_included_eV": 2.06}}], "agreement_of_the_functionals": {"shifts_whose_sign_they_agree_on": 13, "shifts_whose_sign_they_disagree_on": 0, "other_shifts_within_0.1_eV_of_zero_in_one_or_more": 1, "their_mean_span": "0.11 eV, or 6% of the shifts' mean size"}, "clean_face's_top_atoms'_binding_energies_in_r²SCAN_eV": ["O bonded to H and Si, 0.3 Å deep: 538.52", "O bonded to 2 Si, 1.3 Å deep: 538.13", "O bonded to 2 Si, 1.9 Å deep: 538.04", "O bonded to 2 Si, 2.9 Å deep: 537.98"], "structure": {"about": "In Å, with z along the outward normal. The atoms with lines are numbered, and the rest of the species and the slab's nearest atoms follow.", "cell_ang": [[12.857, 0.0, 0.0], [-2.052, 12.692, 0.0], [0.0, 0.0, 23.0]], "atoms": ["Al1 0.00 0.00 0.00", "O2 -0.30 1.62 0.49", "C3 0.55 2.35 1.40", "O4 2.56 -1.79 0.83", "O5 1.11 -2.09 1.04", "O6 0.46 -0.91 1.46", "C7 3.16 -1.54 2.10", "C8 1.26 3.46 0.65", "O9 1.71 -0.05 -0.78", "O10 -1.19 -0.59 -1.07", "H 4.19 -1.28 1.87", "H 3.11 -2.44 2.70", "H 2.66 -0.70 2.59", "C -0.29 2.86 2.55", "H 0.32 3.41 3.26", "H -0.78 2.03 3.07", "H -1.07 3.53 2.17", "H 1.30 1.65 1.79", "H 1.82 3.08 -0.20", "H 0.53 4.19 0.28", "H 1.96 3.98 1.31", "H 2.29 -0.68 -0.24", "H -1.38 2.51 -0.25", "Si -1.60 -1.16 -2.51", "Si 2.13 0.58 -2.27", "H 2.85 -3.51 -0.66", "O 0.81 1.42 -2.60", "O -2.04 3.07 -0.75", "O -0.36 4.69 -2.12", "O -1.16 -0.07 -3.64", "O -0.83 -2.55 -2.77", "O 2.36 -0.62 -3.31", "O 3.42 1.53 -2.11", "O -3.18 -1.50 -2.72", "O 2.03 -3.78 -1.08", "O 2.18 4.82 -2.79", "Si -1.65 3.71 -2.17", "Si -0.41 1.37 -3.68", "Si 0.71 5.43 -3.07"]}, "run_times": ["the ground state of a slab in VASP, in PBEsol and then r²SCAN and then HSE06, with its answer to a field (130 atoms): 1,807 s on 16 vCPUs (AMD EPYC).", "a core hole of a slab in VASP, in PBEsol and then r²SCAN and then HSE06, 10 runs (130 atoms): 660 to 1,471 s each on 16 vCPUs (AMD EPYC, Intel Xeon)."]}